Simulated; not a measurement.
{"material": "amorphous SiO₂/largely crystalline HfO₂ with an oxide layer of 50% Ca and 50% Sn", "family": "dipole layers between amorphous silica and largely crystalline hafnia", "design": {"dopant": "Sn", "codopant": "Ca", "share": 50}, "added_cations_1e14_per_cm2": {"Ca": 3.63, "Sn": 3.63}, "method": "Learned potentials made this structure. NEP89 quenched the two films, and PET-MAD relaxed them, and then, with every mass set to 25 u, melted the middle of the stack at 5000 K, held it at 3200 K for 4.5 ps, cooled it to 1400 K in 9 ps and then to 100 K, and relaxed it. r²SCAN at 500 eV (PAW, Γ point, dipole correction) then relaxed it for up to 12 steps, towards 0.12 eV/Å. Atoms tagged 0 stayed where the potentials put them, and those tagged 2 moved as one body. The undoped stacks' and crystalline oxides' values were calculated beforehand in the DFT code, with the same PAW files. A threshold shift is the vacuum step of a blank, which is the same stack with a layer of HfO₂, less this stack's.", "check_against_measurements": "This method missed its check: for six elements, differences between mean shifts were 0.32 V off, where 0.25 was allowed and predicting no change gives 0.44. That supports a large change's direction, and not its size. The other quantities are unchecked. No measured shift was compared for Ca. No measured shift was compared for Sn.", "limits": "There is no silicon channel, gate metal or fixed charge, and the layer was put at the interface by hand. The potentials have no explicit long-range electrostatics. PET-MAD's energies favour large dipoles more than r²SCAN's do, so it probably exaggerates differences between layers. The slab's free faces can set its gap. The melt's height is fixed by an assumed volume for each oxide, which the added thickness mostly repeats.", "note": "This is one small glass. Its step scatters from glass to glass by 0.6 to 1.2 V, depending on the layer, so only the mean of many is a prediction. A state's shares are as the DFT code divides it among the atoms, and another division would give other shares.", "zero_of_the_shifts": "The blank only adds HfO₂ to HfO₂, which should shift nothing, yet its vacuum step lies 0.26 ± 0.05 V from that of the stack with no layer, for an unknown cause. So the zero of these shifts is unsure by about that much, and those from the blank were mostly more negative than the measured ones.", "threshold_shift_of_all_cells_V": {"mean": -0.522, "standard_error": 0.074, "cells": 123, "mean_from_the_stack_with_no_layer": -0.273}, "r2SCAN": {"vacuum_step_hafnia_less_silica_eV": -0.485, "slab_gap_eV": 3.03, "highest_filled_state_shares": {"O": 0.94, "Si": 0.0, "Hf": 0.04, "Sn": 0.0, "Ca": 0.01}, "lowest_empty_state_shares": {"O": 0.6, "Si": 0.06, "Hf": 0.02, "Sn": 0.3, "Ca": 0.01}, "threshold_shift_V": -1.438, "largest_force_left_eV_per_angstrom": 0.076, "dopants": {"Ca": {"effective_coordination_number": 4.16, "oxygen_bond_angstrom": 2.314, "share_of_its_oxygens_on_Si": 0.47, "share_of_its_oxygens_on_Hf": 0.73}, "Sn": {"effective_coordination_number": 4.86, "oxygen_bond_angstrom": 2.027, "share_of_its_oxygens_on_Si": 0.42, "share_of_its_oxygens_on_Hf": 0.63}}, "Si_O_Si_bridges": 41, "oxygens_on_one_Si": 14, "O_O_bonds": 0}, "structure_from_the_learned_potentials": {"cell_angstrom": [10.5, 10.5, 29.0], "elements": "O O O O O Si O Si O O O O Si O Si O Si O Si O O O O Si O Si Si Si O Si O O O Si O Si Si O Si Si O O Si O O Si O Si O O O O O O O Si Si O O O O Si O O O O O O Si O O Si O O O O Hf O Hf Hf Hf Hf O O O O O O O Hf O O O O O O Hf O Hf Hf O O O O O O Hf O O O O Hf O Hf O O O Hf O Hf O O O O Hf O O O O O Hf Hf Hf O O Hf Hf O O Hf O Hf Hf Hf O Sn O Sn Ca O Ca O O O O Sn Ca O O O O Sn O Ca", "tags": "11101000101010011001111111101001000111111101001000110011101000000100001011211122222121222121112122121111212211212121222222112212221211111211211211111111111111111111", "positions_angstrom": [[4.325, 1.651, 10.493], [2.455, 7.694, 9.891], [6.045, 5.574, 11.515], [7.817, 4.798, 8.005], [0.156, 4.049, 12.075], [1.522, 1.25, 6.255], [5.402, 3.393, 7.748], [4.64, 0.647, 6.386], [5.584, 9.867, 10.323], [2.52, 8.545, 5.434], [4.262, 4.5, 9.796], [1.077, 5.396, 6.735], [4.568, 0.35, 9.518], [9.558, 6.74, 7.966], [8.636, 4.002, 6.849], [9.403, 1.097, 9.309], [2.271, 7.111, 11.38], [3.071, 0.876, 6.14], [10.462, 2.067, 8.608], [1.467, 5.323, 16.656], [0.737, 6.557, 11.498], [7.685, 6.749, 9.888], [4.401, 1.5, 13.292], [10.12, 5.436, 11.383], [10.243, 1.515, 11.802], [0.015, 4.6, 16.418], [3.261, 7.912, 14.083], [1.106, 8.886, 6.152], [7.153, 10.074, 13.7], [4.436, 5.568, 5.753], [0.708, 10.421, 5.692], [0.776, 2.854, 9.791], [4.964, 9.688, 5.752], [10.241, 6.297, 6.547], [1.336, 2.779, 5.649], [0.249, 1.36, 16.543], [4.568, 4.996, 11.281], [7.312, 2.188, 14.159], [3.854, 2.164, 11.953], [9.061, 0.813, 10.876], [3.32, 5.904, 11.641], [9.671, 5.044, 9.891], [2.011, 4.146, 6.281], [8.861, 9.726, 11.116], [1.316, 8.785, 7.778], [4.153, 4.334, 8.233], [2.255, 2.424, 11.956], [5.995, 3.208, 6.224], [0.04, 7.7, 5.769], [4.352, 5.691, 7.374], [8.844, 5.909, 20.16], [8.455, 7.48, 15.031], [7.597, 3.036, 6.118], [9.241, 5.176, 5.88], [3.088, 10.163, 9.392], [0.788, 2.679, 11.381], [7.336, 6.545, 11.461], [9.753, 3.099, 7.59], [6.949, 7.889, 12.26], [5.626, 4.54, 5.359], [3.855, 8.33, 7.673], [4.02, 8.399, 6.044], [4.667, 7.1, 5.308], [5.421, 1.825, 5.62], [1.115, 1.322, 7.8], [8.675, 5.788, 12.12], [2.792, 3.655, 7.634], [5.012, 0.698, 7.97], [2.661, 8.774, 8.696], [3.067, 4.83, 5.239], [4.583, 3.671, 12.254], [8.626, 5.834, 8.935], [2.561, 8.113, 12.582], [3.998, 4.552, 18.173], [2.169, 1.998, 23.759], [6.621, 9.527, 16.066], [3.883, 6.968, 19.578], [9.629, 8.362, 19.934], [7.419, 8.396, 23.332], [2.167, 5.809, 22.237], [0.418, 8.397, 23.335], [0.419, 3.145, 23.334], [7.419, 6.922, 21.944], [9.32, 0.635, 20.154], [0.418, 9.647, 21.75], [1.462, 0.731, 15.761], [0.419, 1.674, 21.945], [5.67, 7.25, 23.758], [0.419, 4.397, 21.752], [5.84, 8.394, 17.535], [9.166, 9.69, 23.706], [7.132, 1.642, 17.478], [2.398, 5.712, 20.121], [2.069, 0.537, 20.125], [9.168, 1.998, 23.758], [6.041, 6.96, 15.92], [3.919, 8.395, 23.336], [7.418, 1.673, 21.944], [7.804, 5.76, 16.009], [5.668, 5.809, 22.236], [4.435, 3.971, 15.748], [2.326, 8.719, 15.08], [5.649, 5.788, 20.144], [7.386, 9.684, 18.736], [2.168, 7.249, 23.761], [5.392, 1.719, 15.756], [5.668, 0.56, 22.234], [9.168, 7.248, 23.76], [5.29, 8.448, 19.618], [2.545, 8.554, 19.601], [3.916, 4.395, 21.753], [0.64, 9.562, 19.368], [7.418, 9.646, 21.749], [5.373, 2.94, 17.477], [3.916, 9.645, 21.751], [5.653, 0.574, 20.197], [2.166, 9.69, 23.709], [2.168, 0.56, 22.235], [0.419, 6.923, 21.945], [9.168, 0.561, 22.233], [5.668, 2.0, 23.759], [5.668, 4.441, 23.711], [9.378, 0.69, 15.892], [8.717, 3.051, 19.447], [7.418, 3.145, 23.335], [3.919, 1.673, 21.946], [1.542, 3.358, 19.447], [3.918, 6.922, 21.948], [7.416, 4.396, 21.751], [2.165, 4.44, 23.712], [5.551, 3.138, 14.265], [9.169, 5.81, 22.236], [7.389, 1.234, 19.395], [0.301, 0.904, 18.144], [9.457, 5.314, 17.454], [7.374, 0.814, 15.604], [3.928, 10.282, 19.444], [9.168, 4.439, 23.708], [4.055, 7.097, 17.582], [7.37, 4.766, 19.327], [5.669, 9.691, 23.708], [3.427, 3.583, 19.758], [7.734, 8.088, 19.913], [3.918, 3.145, 23.336], [7.621, 1.421, 11.327], [0.015, 2.25, 19.692], [4.362, 9.869, 17.569], [6.664, 8.233, 14.438], [0.274, 6.427, 18.991], [7.286, 6.992, 18.271], [0.206, 8.941, 15.668], [3.394, 6.342, 14.509], [0.532, 8.505, 17.76], [4.714, 8.668, 14.017], [0.144, 2.985, 16.622], [3.474, 5.614, 16.361], [8.719, 3.685, 13.478], [6.811, 4.464, 17.353], [3.944, 1.935, 18.641], [6.896, 4.71, 14.47], [9.65, 4.846, 15.063], [6.961, 9.993, 11.737], [6.137, 3.08, 19.46], [3.582, 0.114, 15.461]]}, "structure_after_r2SCAN": {"cell_angstrom": [10.5, 10.5, 29.0], "elements": "O O O O O Si O Si O O O O Si O Si O Si O Si O O O O Si O Si Si Si O Si O O O Si O Si Si O Si Si O O Si O O Si O Si O O O O O O O Si Si O O O O Si O O O O O O Si O O Si O O O O Hf O Hf Hf Hf Hf O O O O O O O Hf O O O O O O Hf O Hf Hf O O O O O O Hf O O O O Hf O Hf O O O Hf O Hf O O O O Hf O O O O O Hf Hf Hf O O Hf Hf O O Hf O Hf Hf Hf O Sn O Sn Ca O Ca O O O O Sn Ca O O O O Sn O Ca", "tags": "11101000101010011001111111101001000111111101001000110011101000000100001011211122222121222121112122121111212211212121222222112212221211111211211211111111111111111111", "positions_angstrom": [[4.199, 1.749, 10.372], [2.416, 7.692, 9.878], [6.195, 5.4, 11.447], [7.817, 4.798, 8.005], [-0.149, 3.85, 12.098], [1.522, 1.25, 6.255], [5.402, 3.393, 7.748], [4.64, 0.647, 6.386], [5.566, 9.99, 10.346], [2.52, 8.545, 5.434], [4.21, 4.562, 9.792], [1.077, 5.396, 6.735], [4.529, 0.396, 9.506], [9.558, 6.74, 7.966], [8.636, 4.002, 6.849], [9.375, 1.087, 9.29], [2.272, 7.048, 11.348], [3.071, 0.876, 6.14], [10.462, 2.067, 8.608], [0.916, 5.169, 16.551], [0.908, 6.156, 11.378], [7.693, 6.785, 9.859], [4.244, 1.452, 13.136], [10.07, 5.306, 11.395], [10.326, 1.265, 11.724], [-0.536, 4.439, 16.382], [2.83, 7.808, 14.096], [1.106, 8.886, 6.152], [6.815, 9.959, 13.761], [4.436, 5.568, 5.753], [0.708, 10.421, 5.692], [0.723, 2.849, 9.811], [4.964, 9.688, 5.752], [10.241, 6.297, 6.547], [1.336, 2.779, 5.649], [-0.319, 1.222, 16.638], [4.641, 5.029, 11.264], [6.902, 2.114, 14.283], [3.734, 2.212, 11.847], [9.043, 0.716, 10.847], [3.604, 6.164, 11.655], [9.586, 4.978, 9.899], [2.011, 4.146, 6.281], [8.724, 9.644, 11.056], [1.316, 8.785, 7.778], [4.153, 4.334, 8.233], [2.156, 2.522, 11.955], [5.995, 3.208, 6.224], [0.04, 7.7, 5.769], [4.352, 5.691, 7.374], [8.178, 5.705, 20.194], [7.956, 7.3, 15.04], [7.597, 3.036, 6.118], [9.241, 5.176, 5.88], [3.076, 10.162, 9.386], [0.671, 2.592, 11.396], [7.34, 6.565, 11.432], [9.753, 3.099, 7.59], [6.759, 7.854, 12.196], [5.626, 4.54, 5.359], [3.855, 8.33, 7.673], [4.02, 8.399, 6.044], [4.667, 7.1, 5.308], [5.421, 1.825, 5.62], [1.115, 1.322, 7.8], [8.708, 5.896, 12.12], [2.792, 3.655, 7.634], [5.012, 0.698, 7.97], [2.661, 8.774, 8.696], [3.067, 4.83, 5.239], [4.464, 3.696, 12.206], [8.626, 5.834, 8.935], [2.181, 8.045, 12.579], [3.355, 4.358, 18.143], [1.483, 1.787, 23.794], [6.063, 9.388, 16.084], [3.216, 6.806, 19.592], [8.967, 8.173, 19.958], [6.733, 8.185, 23.367], [1.481, 5.598, 22.272], [-0.268, 8.186, 23.37], [-0.267, 2.934, 23.369], [6.733, 6.712, 21.979], [8.644, 0.446, 20.186], [-0.268, 9.436, 21.785], [0.909, 0.573, 15.885], [-0.267, 1.463, 21.979], [4.983, 7.04, 23.793], [-0.267, 4.186, 21.787], [5.258, 8.232, 17.568], [8.48, 9.479, 23.74], [6.51, 1.466, 17.541], [1.75, 5.52, 20.13], [1.408, 0.342, 20.168], [8.481, 1.787, 23.793], [5.546, 6.821, 15.948], [3.233, 8.184, 23.37], [6.731, 1.462, 21.979], [7.256, 5.576, 16.004], [4.982, 5.598, 22.271], [3.886, 3.83, 15.717], [1.892, 8.64, 15.073], [4.943, 5.57, 20.175], [6.723, 9.494, 18.78], [1.482, 7.038, 23.795], [4.858, 1.576, 15.746], [4.981, 0.349, 22.269], [8.482, 7.038, 23.795], [4.631, 8.264, 19.658], [1.885, 8.375, 19.603], [3.23, 4.184, 21.788], [-0.031, 9.398, 19.404], [6.732, 9.435, 21.783], [4.749, 2.77, 17.487], [3.23, 9.434, 21.786], [4.977, 0.394, 20.232], [1.48, 9.48, 23.743], [1.481, 0.349, 22.27], [-0.268, 6.712, 21.98], [8.482, 0.35, 22.268], [4.982, 1.789, 23.794], [4.981, 4.23, 23.745], [8.836, 0.537, 15.975], [8.058, 2.874, 19.495], [6.732, 2.934, 23.37], [3.232, 1.462, 21.98], [0.916, 3.128, 19.522], [3.232, 6.711, 21.983], [6.73, 4.185, 21.786], [1.479, 4.229, 23.746], [5.125, 3.036, 14.3], [8.482, 5.599, 22.27], [6.72, 1.056, 19.451], [-0.332, 0.764, 18.228], [8.914, 5.196, 17.396], [6.848, 0.685, 15.68], [3.272, 10.097, 19.473], [8.482, 4.228, 23.743], [3.47, 6.92, 17.589], [6.679, 4.604, 19.371], [4.983, 9.48, 23.742], [2.799, 3.419, 19.766], [7.067, 7.91, 19.987], [3.232, 2.934, 23.371], [7.686, 1.399, 11.455], [-0.652, 2.084, 19.781], [3.77, 9.69, 17.607], [6.214, 8.112, 14.476], [-0.402, 6.27, 19.048], [6.616, 6.798, 18.372], [-0.251, 8.845, 15.687], [2.868, 6.236, 14.521], [-0.109, 8.366, 17.785], [4.309, 8.504, 13.99], [-0.393, 2.844, 16.692], [2.908, 5.45, 16.349], [8.199, 3.589, 13.321], [6.223, 4.292, 17.356], [3.299, 1.757, 18.623], [6.398, 4.64, 14.387], [9.093, 4.609, 15.025], [6.885, 9.974, 11.808], [5.459, 2.908, 19.473], [3.037, 0.01, 15.608]]}, "run_times": ["melt and quench of 2 cells with the learned potential PET-MAD, 64 runs (164 atoms): 2,916 to 5,098 s each on 4 vCPUs (AMD EPYC, Intel Xeon).", "r²SCAN relaxation, 128 runs (164 atoms): 119 to 1,020 s each on 16 vCPUs (AMD EPYC, Intel Xeon).", "HSE06 single point, 2 runs (164 atoms): 821 to 843 s each on 16 vCPUs (Intel Xeon)."]}